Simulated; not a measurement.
{"material": "amorphous Hf₇₉Y₂₁ oxynitride with 46% N", "family": "amorphous high-κ oxides", "design": {"base": "Hf", "second": "Y", "second_percent": 21, "third": null, "third_percent": 0, "fourth": null, "fourth_percent": 0, "nitrogen": 46}, "nominal_atomic_percent": {"Hf": 31.09, "N": 27.89, "O": 32.75, "Y": 8.27}, "method": "One cell of this glass, which learned potentials quenched from the melt and DFT then relaxed. One cell's values scatter about the glass's. Springs kept the hot anions from pairing. So fast a quench leaves more disorder than a real glass has, and the composition may really crystallise or unmix. VASP then calculated the cells in r²SCAN+rVV10 at one k-point, without spin. A cell counts as relaxed if no force is over 0.15 eV/Å. A learned potential proposes how the ions follow a strain or a field, and directions in which it slides are pinned. That can leave one cell's modulus a fifth too high. The moduli are Voigt's averages, an upper bound. Neighbours are counted within 1.32 times the cation's usual distance to its three nearest anions, and their means are over the cations. The mean bond length averages each kind of bond's median. The formation energy is from the elements' crystals and molecules, whose runs had their own cutoff and k-meshes, with no correction. The electrons' responses are plain r²SCAN's. The spectrum is of independent electrons on a finer mesh, with the empty bands raised by HSE06's shift. Tauc's line is fitted where α is 30,000 to 200,000 per cm, and no gap is given where it ends well below the cells' lowest transitions. The index is at 633 nm, from ε∞ in a finite field, with that spectrum's dispersion.", "check_against_measurements": {"summary": "Against measurements on dense films and bulk glasses of oxides and oxynitrides, this method's mean error, and its root-mean-square error in a change, were: density 1% low and 5% (45 cases); Young's modulus 18% low and 21% (29 cases); index 1% high and 3% (34 cases); dielectric constant κ 3% low and 37% (76 cases); Tauc gap 13% low and 23% (31 cases, and 1 with no value). Over amorphous materials of all sorts, they were 1% high and 2% for 50 bond lengths, and 1% high and 13% for 53 coordination numbers. No formation energy or thermal conductivity was compared.", "properties": {"density": {"bar": "met", "least_change_taken_as_resolved": "12%"}, "Young's modulus": {"bar": "missed, with an error in a change of 21% (23% among films), against a bar of 11% and 64% for predicting no change", "least_change_taken_as_resolved": "26%"}, "refractive index": {"bar": "missed, with an error in a change of 4.1% among films, against a bar of 3.5% and 19% for predicting no change", "least_change_taken_as_resolved": "7%"}, "dielectric constant κ": {"bar": "missed, with an error in a change of 37% (45% among films), against a bar of 15% and 90% for predicting no change", "least_change_taken_as_resolved": "57%"}, "Tauc gap": {"bar": "missed, with an error in a change of 23%, against a bar of 9% and 39% for predicting no change", "least_change_taken_as_resolved": "26%"}, "mean bond length": {"bar": "missed, with an error in a change of 2.7% among films, against a bar of 2% and 22% for predicting no change", "least_change_taken_as_resolved": "4%"}, "mean coordination number": {"bar": "missed, with an error in a change of 13% (15% among films), against a bar of 10% and 69% for predicting no change", "least_change_taken_as_resolved": "17%"}}}, "atoms_in_the_cell": {"Hf": 31, "N": 28, "O": 32, "Y": 8}, "density_g_per_cm3": 9.156, "youngs_modulus_gpa": 143.798, "mean_coordination": 6.0, "mean_bond_length_angstrom": 2.189, "formation_energy_ev_per_atom": -2.769, "static_dielectric_constant": 24.397, "refractive_index": 2.448, "tauc_gap_ev": 3.138, "bulk_modulus_gpa": 112.856, "shear_modulus_gpa": 55.838, "electronic_dielectric_constant": 5.614, "hse06_gap_between_levels_at_gamma_ev": 3.396, "failures": [], "structure_from_the_learned_potential": {"cubic_cell_side_angstrom": 10.932, "positions_angstrom": {"Hf": [[6.352, 7.799, 3.366], [5.742, 10.073, 1.22], [0.863, 4.923, 7.579], [1.107, 2.056, 3.795], [2.309, 6.125, 10.244], [1.873, 2.567, 9.555], [10.782, 10.657, 9.777], [10.687, 2.417, 0.844], [3.915, 2.661, 1.041], [10.256, 7.665, 9.389], [7.532, 10.49, 4.32], [8.326, 4.785, 5.897], [1.951, 4.58, 2.517], [2.038, 8.303, 7.284], [3.429, 3.273, 5.975], [7.677, 7.497, 8.219], [4.781, 8.105, 9.815], [5.497, 4.442, 3.476], [9.48, 1.987, 6.878], [8.092, 7.836, 0.748], [6.409, 1.59, 6.74], [2.75, 6.126, 5.201], [5.891, 5.169, 0.513], [5.414, 6.722, 6.188], [5.052, 9.642, 6.576], [4.508, 1.157, 3.857], [4.094, 0.386, 9.255], [4.704, 4.274, 8.715], [3.65, 7.042, 2.337], [9.645, 9.703, 6.855], [0.58, 7.527, 1.646]], "N": [[1.906, 6.636, 3.33], [4.736, 8.737, 2.531], [3.673, 8.001, 6.093], [4.585, 6.038, 10.131], [4.153, 9.899, 10.643], [8.485, 6.546, 9.851], [6.597, 8.711, 10.66], [7.001, 6.331, 1.783], [4.028, 5.125, 6.725], [6.454, 8.495, 5.318], [8.767, 9.27, 8.712], [1.747, 0.548, 9.992], [9.514, 0.704, 0.237], [4.856, 6.296, 4.138], [5.602, 0.237, 5.345], [7.595, 9.187, 2.366], [4.002, 2.453, 9.916], [3.985, 5.011, 1.732], [1.187, 6.579, 6.44], [2.113, 4.195, 4.722], [7.046, 5.785, 7.09], [10.309, 8.634, 0.28], [10.423, 0.507, 7.912], [5.796, 0.053, 8.096], [0.722, 0.942, 2.19], [5.049, 2.908, 4.677], [0.496, 6.026, 9.172], [8.932, 3.555, 0.915]], "O": [[9.818, 7.081, 2.584], [6.39, 0.78, 0.155], [2.715, 1.225, 5.0], [7.953, 2.087, 8.35], [7.881, 2.829, 5.85], [1.919, 3.207, 0.604], [1.879, 2.709, 7.418], [5.657, 8.055, 7.972], [4.913, 2.693, 7.434], [5.859, 3.313, 1.68], [0.59, 9.059, 8.64], [9.414, 7.555, 6.977], [0.132, 3.591, 2.737], [3.99, 0.729, 1.778], [9.294, 9.359, 4.736], [0.696, 9.422, 6.086], [8.71, 0.847, 3.302], [1.05, 5.638, 0.936], [9.759, 5.516, 4.773], [0.976, 9.19, 2.626], [3.209, 10.305, 7.586], [10.838, 3.067, 9.784], [8.251, 0.279, 6.258], [2.553, 7.779, 0.739], [9.881, 4.061, 7.278], [2.59, 4.543, 8.973], [6.205, 0.505, 2.871], [2.929, 2.706, 2.844], [2.866, 7.67, 9.014], [7.383, 4.687, 4.037], [6.475, 4.149, 9.804], [10.893, 1.675, 5.415]], "Y": [[2.348, 10.326, 1.178], [10.582, 7.512, 4.836], [7.637, 1.802, 1.597], [8.759, 4.133, 9.635], [7.63, 0.134, 9.452], [9.107, 5.014, 2.652], [9.991, 10.328, 2.263], [1.469, 0.527, 6.744]]}}, "structure_relaxed_by_dft": {"cubic_cell_side_angstrom": 10.904, "positions_angstrom": {"Hf": [[6.337, 7.734, 3.364], [5.766, 9.979, 1.151], [0.911, 4.897, 7.531], [1.132, 1.971, 3.773], [2.29, 5.97, 10.24], [1.878, 2.529, 9.53], [10.703, 10.586, 9.78], [10.649, 2.419, 0.848], [3.915, 2.671, 1.043], [10.258, 7.58, 9.189], [7.481, 10.444, 4.278], [8.357, 4.964, 6.025], [1.913, 4.547, 2.548], [2.053, 8.288, 7.256], [3.428, 3.208, 5.982], [7.497, 7.61, 8.548], [4.623, 8.046, 9.797], [5.465, 4.458, 3.525], [9.465, 2.021, 6.792], [8.152, 7.722, 0.793], [6.405, 1.704, 6.557], [2.784, 6.109, 5.184], [5.904, 5.132, 0.533], [5.459, 6.72, 6.225], [5.035, 9.65, 6.532], [4.5, 1.131, 3.804], [4.268, 0.456, 9.202], [4.769, 4.301, 8.666], [3.623, 7.015, 2.338], [9.557, 9.659, 6.822], [0.551, 7.505, 1.532]], "N": [[1.883, 6.598, 3.317], [4.741, 8.709, 2.459], [3.679, 7.997, 6.069], [4.539, 5.943, 10.116], [4.157, 9.881, 10.565], [8.548, 6.516, 9.947], [6.551, 8.425, 10.562], [7.004, 6.246, 1.85], [4.1, 5.084, 6.663], [6.477, 8.471, 5.299], [8.707, 9.316, 8.746], [1.683, 0.542, 10.016], [9.438, 0.723, 0.256], [4.773, 6.335, 4.1], [5.626, 0.236, 5.27], [7.562, 9.135, 2.309], [3.996, 2.467, 9.913], [3.961, 4.988, 1.727], [1.208, 6.588, 6.423], [2.113, 4.167, 4.745], [7.02, 5.838, 7.303], [10.358, 8.678, 0.197], [10.312, 0.512, 7.89], [5.871, 0.081, 7.987], [0.763, 0.865, 2.156], [5.112, 2.849, 4.718], [0.48, 5.912, 9.176], [8.901, 3.55, 0.955]], "O": [[9.719, 6.973, 2.367], [6.317, 0.755, 0.036], [2.748, 1.186, 5.013], [7.926, 2.237, 8.229], [7.91, 2.986, 5.77], [1.941, 3.229, 0.603], [1.842, 2.66, 7.398], [5.517, 8.056, 7.965], [4.856, 2.61, 7.459], [5.854, 3.315, 1.743], [0.591, 9.069, 8.574], [9.387, 7.521, 7.176], [0.134, 3.507, 2.765], [3.965, 0.721, 1.745], [9.239, 9.297, 4.713], [0.653, 9.394, 6.063], [8.668, 0.849, 3.274], [1.034, 5.585, 0.959], [9.733, 5.664, 4.779], [0.799, 9.017, 2.783], [3.245, 10.328, 7.594], [10.817, 3.045, 9.791], [8.221, 0.354, 6.174], [2.529, 7.751, 0.698], [9.908, 4.086, 7.256], [2.615, 4.504, 8.865], [6.183, 0.454, 2.791], [2.944, 2.681, 2.866], [2.781, 7.527, 8.969], [7.226, 5.016, 4.277], [6.499, 4.112, 9.821], [10.89, 1.619, 5.384]], "Y": [[2.36, 10.269, 1.119], [10.733, 7.619, 4.669], [7.598, 1.762, 1.535], [8.79, 4.188, 9.596], [7.69, 0.332, 9.314], [8.995, 4.986, 2.748], [9.94, 10.296, 2.255], [1.437, 0.49, 6.772]]}}, "run_times": ["melt and quench on the learned potential PET-MAD-S 1.6 (with VASP's single points, to correct its pressure), 6 runs (99 to 104 atoms): 7,250 to 8,105 s each on 4 vCPUs (AMD EPYC).", "r²SCAN+rVV10 relaxation in VASP, 6 runs (99 to 104 atoms): 667 to 1,182 s each on 16 vCPUs (AMD EPYC, Intel Xeon).", "r²SCAN response to a field in VASP, 4 runs (99 to 104 atoms): 2,129 to 3,837 s each on 16 vCPUs (AMD EPYC).", "r²SCAN+rVV10 force constants in VASP, 4 runs (99 to 104 atoms): 770 to 1,781 s each on 16 vCPUs (AMD EPYC).", "r²SCAN+rVV10 elastic constants in VASP, 6 runs (99 to 104 atoms): 1,049 to 2,178 s each on 16 vCPUs (AMD EPYC, Intel Xeon).", "HSE06 levels in VASP, 4 runs (99 to 104 atoms): 260 to 481 s each on 16 vCPUs (AMD EPYC, Intel Xeon).", "r²SCAN optical spectrum in VASP, 4 runs (99 to 104 atoms): 528 to 1,149 s each on 16 vCPUs (AMD EPYC, Intel Xeon)."]}